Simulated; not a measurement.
{"subject": "Diffusion of one P adatom on Re(0001)", "series": ["Adatoms on Re(0001), in which the adatom changes", "P adatoms on metals' close-packed faces, in which the substrate's metal changes"], "substrate": "The cell has Re₆₄ and one adatom, in 11.01 × 11.01 Å at 60°, and is 22.2 Å high. It was cut from the hcp crystal (a = 2.752 Å in r²SCAN+rVV10, and r²SCAN+rVV10's c/a of 1.618), with close-packed rows along x, and its lowest 32 atoms are held. The clean slab was relaxed in each semilocal method, also from one random shake, which found nothing lower by over 0.02 eV. No other reconstruction was tried, whatever the real face does.", "method": {"r²SCAN+rVV10": "Plane-wave PAW in the DFT code, with a cutoff of 450 eV (the middle of a smooth one), 3 × 3 k-points centred on Γ, Gaussian smearing of 0.15 eV extrapolated to zero, and a dipole correction. Sites and saddles were run without spin, unless a test of each found a lower magnetic state. Each site and saddle is converged to 0.03 eV/Å on DFT's own forces, and each saddle's DFT curvature along its path is negative or nearly zero, unless a doubt says otherwise. Forces had an SCF tolerance of 1e-6 eV an atom, which is looser than the default. Each energy had the default, and the program's search for lower electronic states.", "PBEsol": "Converged in the same way at its own lattice constant (-0.0%), with a cutoff of 420 eV. Its points began at r²SCAN+rVV10's, and it had no search of its own for other sites or paths.", "RPBE": "Converged in the same way at its own lattice constant (+1.2%), with a cutoff of 420 eV. Its points began at r²SCAN+rVV10's, and it had no search of its own for other sites or paths.", "search": "The learned potential PET-MAD-S v1.6.0, corrected to this case's 12 r²SCAN+rVV10 points, proposed the structures. From 6 unlike places it found 2 sites and traced 1 path between sites. Exchange with the surface's atoms isn't covered. Every energy here is DFT's, but which sites a saddle joins, and the stability of each point in other directions, rest on that corrected potential.", "left_out": "The energies have no zero-point or thermal part, and no spin–orbit coupling. The cell is neutral, and the surface has no defects but those named."}, "known_errors": ["Against 87 measured barriers on flat faces, mostly of metals, r²SCAN+rVV10's median error is 26% (0.08 eV), more often too high than too low, which misses our mark of 20%. Between cases that share an adatom or a substrate and differ by over 0.1 eV, it has the right order in 169 of 186 pairs, with a mean error of 47% of the mean difference. The measurements have errors too, and those of different laboratories sometimes differ severalfold. On the 67 that all three have, the median errors are 25% in r²SCAN+rVV10, 26% in PBEsol and 19% in RPBE.", "Against 26 measured adsorption energies of metal atoms, nearly all on metals, r²SCAN+rVV10's median error is 26% (0.53 eV; always guessing the measured median gives 15%), and it binds too strongly in 21. That misses our mark of 10%.", "A harder search from other starts, begun on another potential, was made for 24 random cases of this sort. It changed none of 31 barriers by over 0.03 eV, and 2 more had a value in only one of the searches. Rearranged structures are only met by chance, and it met one over 0.1 eV below the usual search's lowest in 1 of those cases. In one its lowest site was 1.6 eV (20%) higher.", "In 15 random cases on flat metals, two more layers with a finer k-mesh and more vacuum changed barriers by a mean of 0.01 eV (2% of their mean size) and at most 0.03 eV, and adsorption energies by a mean of 0.04 eV (1% or less of their mean size) and at most 0.14 eV. In 1 case the larger cell gave no barrier. In one more the two cells' lowest sites were unlike structures, 2.8 eV apart.", "In 11 random cases on flat metals, a wider cell changed barriers by a mean of 0.01 eV (3% of their mean size) and at most 0.07 eV, and adsorption energies by a mean of 0.04 eV (1% of their mean size) and at most 0.11 eV. In one more the two cells' lowest sites were unlike structures, 1.1 eV apart."], "meanings": "An adsorption energy is from the clean slab and the free atom, and is negative where the atom binds. A barrier for hopping is the highest saddle on the lowest route that was found from the adatom's lowest site to a copy of it, less that site's energy. A structure counts as rearranged, and not as a site, if an atom of the slab has left its place, or if the adatom lies over 2 Å below where it would touch the slab from above (by covalent radii).", "energies_eV": {"barrier for hopping, in the easiest direction": {"r²SCAN+rVV10": 0.207, "PBEsol": 0.219, "RPBE": 0.198}, "adsorption energy": {"r²SCAN+rVV10": -5.431, "PBEsol": -5.711, "RPBE": -4.823}}, "agreement_between_methods": ["The barrier for hopping spans 0.021 eV among these 3 methods, or 10% of their mean size.", "The adsorption energy spans 0.888 eV among these 3 methods, or 17% of their mean size.", "They agree on the sign of each energy that more than one of them gives."], "rates_per_second": {"about": "At 25, 100, 250 and 400 °C, for crossing one copy of that saddle from the site that its barrier counts from, by transition-state theory with no tunnelling or recrossing. Every method takes r²SCAN+rVV10's prefactors, which treat the adatom alone, on a held slab, as a quantum harmonic oscillator. The prefactors haven't been checked against measurements, and an error of 0.1 eV in a barrier changes a rate 49-fold at 25 °C and 5.6-fold at 400 °C.", "hopping, in the easiest direction": {"prefactor": "4.4e12, 4.4e12, 4.4e12, 4.4e12 (from vibrations of 6.4, 6.4 and 11.0 THz at the site, and 8.9 and 11.4 THz across the saddle)", "r²SCAN+rVV10": "1.4e9, 7.0e9, 4.4e10, 1.2e11", "PBEsol": "8.7e8, 4.8e9, 3.4e10, 1.0e11", "RPBE": "2.0e9, 9.3e9, 5.4e10, 1.4e11", "fastest_over_slowest": "2.3, 1.9, 1.6, 1.4"}}, "routes_in_r²SCAN+rVV10": {"barrier for hopping, in the easiest direction": "Routes of this height span the whole plane. On the corrected potential one of them has 2 moves, of 1.6 and 1.6 Å, and advances by (-1.4, -2.4) Å."}, "sites_and_saddles_in_r²SCAN+rVV10": {"lowest site": {"place": "an hcp hollow (above an atom of the second layer)", "nearest_neighbours_A": "3 Re at 2.36", "height_over_the_clean_slab's_outermost_atom_A": 1.73, "most_displaced_atom_of_the_slab": "Re, by 0.12 Å", "adatom's_Bader_charge_e": -0.47, "adatom's_Hirshfeld_moment_muB": 0.0, "change_in_the_work_function_eV": 0.06, "atoms_around_the_adatom_A": "P 0.00 0.00 0.00; Re -1.46 -0.84 -1.66; Re 0.00 1.68 -1.66; Re 1.46 -0.84 -1.66; Re -2.76 1.59 -1.75; Re 0.00 -3.19 -1.75; Re 2.76 1.59 -1.75; Re 0.00 0.00 -3.73"}, "saddle of the hop": {"energy_over_the_lowest_site_eV": 0.207, "place": "a bridge", "nearest_neighbours_A": "2 Re at 2.29", "height_over_the_clean_slab's_outermost_atom_A": 1.82, "most_displaced_atom_of_the_slab": "Re, by 0.15 Å", "adatom's_Bader_charge_e": -0.44, "adatom's_Hirshfeld_moment_muB": 0.0, "change_in_the_work_function_eV": 0.02, "adatom's_rough_share_of_the_motion_along_the_path": 0.93, "atoms_around_the_adatom_A": "P 0.00 0.00 0.00; Re -0.77 -1.28 -1.74; Re 0.72 1.31 -1.74; Re 2.05 -1.19 -1.80; Re -2.08 1.20 -1.77; Re 0.67 -0.38 -3.84; Re 0.66 -3.57 -1.84; Re 3.42 1.21 -1.84; Re -3.47 -1.18 -1.84; Re -0.71 3.60 -1.84"}, "other site 1": {"energy_over_the_lowest_site_eV": 0.001, "place": "an fcc hollow (above no atom of the second layer)", "nearest_neighbours_A": "3 Re at 2.37", "height_over_the_clean_slab's_outermost_atom_A": 1.82, "most_displaced_atom_of_the_slab": "Re, by 0.13 Å", "adatom's_Bader_charge_e": -0.47, "adatom's_Hirshfeld_moment_muB": 0.0, "change_in_the_work_function_eV": 0.04, "atoms_around_the_adatom_A": "P 0.00 0.00 0.00; Re -1.43 0.83 -1.70; Re 0.00 -1.65 -1.70; Re 1.43 0.83 -1.70; Re -2.76 -1.59 -1.85; Re 2.76 -1.59 -1.85; Re 0.00 3.18 -1.85; Re 1.37 -0.79 -3.86; Re 0.00 1.58 -3.86; Re -1.37 -0.79 -3.86"}}, "clean_surface": {"work_function_eV": {"r²SCAN+rVV10": 5.11, "PBEsol": 5.07, "RPBE": 4.8}, "top_layer's_d_band_centre_from_the_Fermi_level_eV": {"r²SCAN+rVV10": {"Re": -0.39}}}, "free_atom": {"moment_muB": {"r²SCAN+rVV10": 3.0, "PBEsol": 3.0, "RPBE": 3.0}}, "run_times": ["r²SCAN+rVV10 relaxation of a bulk metal in the DFT code (2 atoms): 15 s on 8 vCPUs (AMD EPYC).", "r²SCAN+rVV10 relaxation of a clean slab (64 atoms): 492 s on 16 vCPUs (AMD EPYC).", "search for sites and paths on the learned potential PET-MAD-S v1.6.0 (65 atoms): 91 s on 8 vCPUs (AMD EPYC).", "r²SCAN+rVV10 single points that steer the search in the DFT code (65 atoms): 16 s on one H100.", "search for sites and paths on the learned potential PET-MAD-S v1.6.0, corrected to the DFT points so far, 2 runs (65 atoms): 84 to 88 s each on 8 vCPUs (Intel Xeon).", "r²SCAN+rVV10 points that settle a minimum, and its search for lower states, in the DFT code, 2 runs (65 atoms): 42 to 55 s each on one H100.", "r²SCAN+rVV10 points that settle a saddle, and its search for lower states, in the DFT code (65 atoms): 47 s on one H100.", "r²SCAN+rVV10 single point of a clean slab, with the search for lower states, in the DFT code (64 atoms): 367 s on 16 vCPUs (AMD EPYC).", "r²SCAN+rVV10 states of a free atom in the DFT code (1 atoms): 36 s on 8 vCPUs (AMD EPYC).", "r²SCAN+rVV10 single points for the adatom's vibrations in the DFT code, 2 runs (65 atoms): 17 to 20 s each on one H100.", "PBEsol relaxation of a bulk metal in the DFT code (2 atoms): 9 s on 8 vCPUs (AMD EPYC).", "PBEsol relaxation of a clean slab, 2 runs (64 atoms): 19 to 189 s each on 16 vCPUs (AMD EPYC).", "PBEsol single point of a clean slab, with the search for lower states, in the DFT code (64 atoms): 184 s on 16 vCPUs (AMD EPYC).", "PBEsol states of a free atom in the DFT code (1 atoms): 12 s on 8 vCPUs (AMD EPYC).", "PBEsol points that settle a minimum, and its search for lower states, in the DFT code, 2 runs (65 atoms): 30 to 34 s each on one H100.", "PBEsol points that settle a saddle, and its search for lower states, in the DFT code (65 atoms): 30 s on one H100.", "RPBE relaxation of a bulk metal in the DFT code (2 atoms): 8 s on 8 vCPUs (AMD EPYC).", "RPBE relaxation of a clean slab, 2 runs (64 atoms): 14 to 177 s each on 16 vCPUs (AMD EPYC).", "RPBE single point of a clean slab, with the search for lower states, in the DFT code (64 atoms): 188 s on 16 vCPUs (AMD EPYC).", "RPBE states of a free atom in the DFT code (1 atoms): 13 s on 8 vCPUs (AMD EPYC).", "RPBE points that settle a minimum, and its search for lower states, in the DFT code, 2 runs (65 atoms): 33 to 37 s each on one H100.", "RPBE points that settle a saddle, and its search for lower states, in the DFT code (65 atoms): 32 s on one H100."]}